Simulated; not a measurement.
{"formula": "Nb6RuPd", "space_group": "Pm-3", "property": "orbital make-up of the electronic states", "method": {"name": "r²SCAN, with Löwdin's projections of the states", "program": "our DFT code", "known_error": "In our tests on 61 crystals, our DFT code and VASP agreed within 0.05 eV on a centre and 1 point on a share nine times in ten, but another choice of orbitals often changes a share by 10 to 60% of itself, and typically moves a centre by 0.1 eV, or by 0.3 for an early metal's d and 0.7 for a metal's p."}, "notes": ["Our DFT code projects the states on free atoms' orbitals, made orthogonal by Löwdin's method, and our own script averages over energy, so counts and shares are approximate.", "A shell's centre is the mean energy of the middle 80% of its filled states, over all its element's atoms, and its marks are the means around their 10% and 90% points. Its count includes its share of the bonds, so a formally empty shell has one too.", "Energies are from the Fermi level, and states are counted down to −12 eV, or −17 for Nb 4d. A shell may have gaps between its marks, so its centre is a mean and needn't be a level. Weight in a distant band can pull a mark far out, and the centre too.", "Densities of states are of both spins, and are converged to about 5%, except beside narrow peaks and in dips. Those at the Fermi level are averaged over about 0.1 eV, so beside a steep edge they take in its tail.", "The rest of the states lies in shells that aren't named, such as most elements' outer s, or in no orbital, as between the atoms. Most metals' empty p shells aren't projected on, so their neighbours' counts and shares take in part of that weight."], "values": {"filled_shells": {"Nb 4d": {"electrons_per_atom": 4.2, "centre_eV": -2.12, "lower_mark_eV": -4.3, "upper_mark_eV": -0.5}, "Ru 4d": {"electrons_per_atom": 7.2, "centre_eV": -2.62, "lower_mark_eV": -3.8, "upper_mark_eV": -1.0}, "Pd 4d": {"electrons_per_atom": 9.0, "centre_eV": -4.03, "lower_mark_eV": -4.7, "upper_mark_eV": -2.2}}, "states_at_the_fermi_level_per_eV_per_atom": 0.7, "mean_states_per_eV_per_atom_in_ranges_from_the_fermi_level": {"−1.5 to 0 eV": 1.09, "−0.3 to 0 eV": 0.84, "0 to 0.3 eV": 0.69, "0 to 1.5 eV": 0.91}, "shares_at_the_fermi_level_percent": {"Nb 4d": 78, "Pd 4d": 9, "Ru 4d": 5, "the rest": 8}, "states_at_the_fermi_level_per_eV_per_atom_of_its_element": {"Nb 4d": 0.73, "Ru 4d": 0.26, "Pd 4d": 0.51}}, "structure": {"cell": {"a": 5.159}, "sites": [["Nb", "6f", 0.2471, 0, 0.5], ["Ru", "1a", 0, 0, 0], ["Pd", "1b", 0.5, 0.5, 0.5]], "relaxed_in": "r²SCAN", "starting_structure": "a calculated one, made by putting other elements into a structure from the Materials Project or the Crystallography Open Database and relaxing it with the learned potential PET-OMat"}, "ground_state": {"method": "r²SCAN", "program": "our DFT code", "energy_above_hull_meV_per_atom": 15, "magnetic_order": "none"}, "notes_on_the_results": {"notes": ["Within 1.5 eV of the Fermi level the density of states, per eV and atom and averaged over about 0.1 eV, is highest (1.43) at −1.25 eV. It stays above half of that from −2.12 to −0.03 eV, which reaches beyond those 1.5 eV. Within 1.5 eV of the Fermi level it is lowest (0.58) at the upper end of that range."]}, "run_times": {"this_property": ["Our DFT code, r²SCAN single point with density of states (8 atoms, 7×7×7 k-mesh, 13×13×13 k-mesh for the density of states): 28 s on 4 vCPUs (AMD EPYC)."]}}